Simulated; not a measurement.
{"formula": "GaAlSe3", "space_group": "Cc", "property": "band gap", "method": {"name": "HSE06, without phonons or spin–orbit coupling, but for the values that name the coupling", "program": "dft", "known_error": "In our tests on 150 semiconductors to which it gave 1 to 4 eV, HSE06 missed the measured gap by 0.3 eV on average, and was up to about 1 eV too narrow in ionic ones."}, "structure": {"cell": {"a": 6.671, "b": 11.716, "c": 6.65, "beta": 108.49}, "sites": [["Ga", "4a", 0, 0.2474, 0], ["Al", "4a", 0.0306, 0.4149, 0.5039], ["Se", "4a", 0.3705, 0.0779, 0.6206], ["Se", "4a", 0.3886, 0.2572, 0.1124], ["Se", "4a", 0.3965, 0.4163, 0.6419]], "relaxed_in": "r²SCAN+rVV10", "starting_structure": "a calculated one, made by putting other elements into a structure from the Materials Project or the Crystallography Open Database and relaxing it with the learned potential PET-OMat"}, "values": {"band_gap_eV": 2.51, "gap_type": "direct", "valence_top_at": "Γ", "conduction_bottom_at": "Γ", "least_direct_gap_eV": 2.51, "band_gap_with_spin_orbit_eV": 2.47}, "ground_state": {"method": "r²SCAN+rVV10", "program": "dft", "energy_above_hull_meV_per_atom": 5, "band_gap_eV": 1.99, "magnetic_order": "none"}, "notes_on_the_results": {"notes": ["The gap with spin–orbit coupling is HSE06's, less the 0.04 eV that the coupling takes from the gap in r²SCAN on this structure."]}, "run_times": {"this_property": ["HSE06 single point with band energies (10 atoms, 36 k-points, bands at 4 k-points): 26 s on 16 vCPUs (AMD EPYC).", "r²SCAN single point, 2 runs (10 atoms): 20 s (36 k-points) and 28 s (180 k-points) on 4 vCPUs.", "r²SCAN single point with band energies (10 atoms, 36 k-points, bands at 98 k-points): 14 s on 16 vCPUs (AMD EPYC).", "r²SCAN single point with band energies (10 atoms, 36 k-points, bands at 32 k-points): 23 s on 4 vCPUs (AMD EPYC).", "r²SCAN+SOC single point with band energies (10 atoms, 36 k-points, with a search for the band edges over many further k-points): 49 s on 16 vCPUs (AMD EPYC).", "Together these used 28 vCPU-minutes.", "Of these, the runs added for a study of the band edges with spin–orbit coupling (methods run: r²SCAN, r²SCAN+SOC) used 22 vCPU-minutes.", "A calculation may also rest on runs that weren't added for it."]}}